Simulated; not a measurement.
{"formula": "RbLiOsCl6", "space_group": "P312", "property": "magnetic ground state among collinear orders", "method": {"name": "r²SCAN+rVV10", "program": "dft", "known_error": "On insulators without a U in our tests, it told rightly whether a magnet has a net moment or is an antiferromagnet in 124 of 135, missed measured ordered moments by 0.4 μB on average, and gave an order to 9 of 22 that really have none. Its competing phases and elements may have used any of our builds. Put on one zero, their energies agreed within 0.13 meV per atom in nine of ten, but about one magnetic run in fifty ended in another state."}, "notes": ["The moments are spins alone, and a site's is that within a sphere whose radius is about 0.4 of its atom's shortest bond. That holds only a third to three quarters of a 4d or 5d ion's spin.", "The values with spin–orbit coupling rest on a further run, with no atom moved and the spins started along c. All the others leave it out.", "Without a U, the gap in r²SCAN+rVV10 of a compound with moments on an open d shell can be several times too narrow.", "The magnetic orders were compared without spin–orbit coupling, which is strong on Os, and can change which is lowest."], "caution": "Some of these results are doubtful; see the notes after them.", "structure": {"cell": {"a": 6.305, "c": 7.25}, "sites": [["Rb", "1a", 0, 0, 0], ["Li", "1d", "1/3", "2/3", 0.5], ["Os", "1f", "2/3", "1/3", 0.5], ["Cl", "6l", 0.3756, 0.0208, 0.6871]], "relaxed_in": "r²SCAN+rVV10", "starting_structure": "a calculated one from the Alexandria database"}, "values": {"magnetic_order": "ferromagnetic", "kind_of_order_is_decided_in_this_method": false, "net_moment_μB_per_formula_unit": 2.0, "magnetisation_T": 0.093, "site_moments_μB": {"Os": 1.2, "Cl": 0.05}, "with_spin_orbit": {"sizes_of_spin_moments_μB": {"Os": 1.1}, "net_spin_moment_μB_per_formula_unit": 1.86}, "without_it_on_the_same_k_points": {"sizes_of_spin_moments_μB": {"Os": 1.2}, "net_spin_moment_μB_per_formula_unit": 2.0}, "list_of_orders": [{"order": "spins opposed in none of the Os–Os pairs at 6.31 Å and all at 7.25 Å", "energy_meV_per_magnetic_atom": -0.3}, {"order": "spins opposed in none of the Os–Os pairs at 6.31 Å and half at 7.25 Å", "energy_meV_per_magnetic_atom": -0.1}, {"order": "parallel spins", "energy_meV_per_magnetic_atom": 0}, {"order": "spins opposed in 2/3 of the Os–Os pairs at 6.31 Å and all at 7.25 Å", "energy_meV_per_magnetic_atom": 1.9}]}, "ground_state": {"method": "r²SCAN+rVV10", "program": "dft", "energy_above_hull_meV_per_atom": 61}, "notes_on_the_results": {"notes": ["By their coarse meshes of k-points, the list's energies can be several meV off.", "The magnetic order is undecided, since the lowest states are too close to rank with confidence. One of them has opposed spins and no net moment, and the values are for another.", "No state is clearly lower than this one, of those found from six collinear starts. The list's distances and energies, per Os, are from rougher runs with fewer k-points, on the structure relaxed from parallel spins. With the full k-points, and relaxed only where that promised a gain, the best other state lies 0.3 meV per Os lower. That is so slight that parallel spins are shown by convention. In the rougher runs, an opposed order at +1.9 meV per Os has a gap in r²SCAN+rVV10 that is 0.07 eV wider than parallel spins'. The list leaves out further states, from +1.9 up.", "By the formula's charges, its Os has four 5d electrons, and in an octahedron spin–orbit coupling usually leaves such an ion with no moment (J = 0). So the real crystal may well have no moments on Os, and no order of them. In our tests K₂OsBr₆ and Ba₂YIrO₆ kept their moments even with the coupling, though both are really non-magnetic (Warzanowski et al., doi:10.1103/PhysRevB.108.125120, 2023; and Hammerath et al., arXiv:1707.06027, 2017)."]}}